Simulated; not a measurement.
{"subject": "Segregation of C as an interstitial to the coincidence interface of Si-terminated CoSi2(111) with bcc Ta(110)", "series": ["Guests as interstitials at the coincidence interface of Si-terminated CoSi2(111) with bcc Ta(110), in which the guest changes", "C as an interstitial at the interfaces of CoSi2 (fluorite), in which the other material or the faces that meet changes"], "method": "Plane-wave PAW r²SCAN, at a cutoff of 510 eV, with no spin–orbit coupling, zero-point energy or entropy. The periodic cell has 184 sites and one guest for every 1.22 nm² of the interface, 9.9 Å from its images. Its size is fixed, and its second interface, whose atoms are held, is 12.5 Å away across the CoSi2. The learned potential PET-MAD proposed forms at the interface from 66 starts. r²SCAN relaxed 6 of those forms, mostly the likeliest to be lowest. The perfect crystal, in a cell of 96 sites, was searched likewise. The potential also started the guest on the host's sites, with that atom pushed into a hole or onto the face, and in further holes. Forms that DFT found lower from those are included. Throughout, the perfect crystal included, the guest is an added atom. It may prefer another sort of site, which isn't compared here. A guest beside a vacancy wasn't tried, and a large one may lie lower there. Nor was it tried on the sites of the Ta or inside that, where it may lie lower. Relaxations ran to 0.015 eV/Å, looser than the program's default, on 4 k-points with a Gaussian smearing of 0.25 eV. Each energy is a single point on 23 k-points, at a smearing of 0.15 eV, with a search for lower electronic states, extrapolated to no smearing. In those the program solves a few k-points and interpolates to the rest, which isn't its default, and the search's trials take a coarser mesh. The other cells' meshes are about as dense. The other methods are such single points on r²SCAN's lowest structures, scaled to their own volume of CoSi2: PBEsol (390 eV, lengths × 0.9993) and RPBE (390 eV, lengths × 1.0144). Neighbours are an element's atoms up to 1.25 times as far as its nearest. A segregation energy is a form's energy less that of the guest's lowest form in the perfect crystal, so a negative one means that the interface binds it. Whether the guest would dissolve or precipitate isn't tested.", "known_errors": "In our tests on 6 cases at interfaces, twice the area moved the lowest segregation energy by 0.04 eV on average (8% of the mean size, and at most 0.11 eV), and the change in the work of separation by 0.07 eV on average (8% of the mean size, and at most 0.18 eV). Harder searches on other potentials found a form over 0.05 eV lower, in the bulk or at the interface, in none of 20 random cases, and on the faces in 4 of 20. None of those tests had a compound wire or SiO2. An added guest in a conducting compound has many forms. ", "lab_check": "Too few measurements could be compared to pass or fail our segregation energies at interfaces. Against the only one, a loosely measured enthalpy at Al's interface with Al₂O₃, r²SCAN bound the guest too weakly, by 57% of the measured size.", "clean_interface": {"method": "r²SCAN", "surface_cells_of_wire_and_partner": [5, 8], "angle_between_their_shortest_lattice_vectors_deg": 24.7, "wire_strain_percent": 0, "partner_principal_strains_percent": [0.5, -1.5], "wire_thickness_A": 12.5, "partner_thickness_A": 9.2, "wire_atoms_in_a_full_layer": 30, "wire_atoms_added_at_the_interface": 0, "wires_outer_layers": [{"atoms": 30, "spacing_from_the_partners_first_layer_A": 2.74}], "pairs_across_the_interface": {"Co-Ta": {"shortest_A": 2.75, "within_3.55_A": {"pairs_per_nm2": 21.3, "mean_A": 3.1}}, "Si-Ta": {"shortest_A": 2.46, "within_3.37_A": {"pairs_per_nm2": 26.2, "mean_A": 2.78}}}, "a_layer_of_the_wire": "It has 3 planes, over which its values are means. The outermost plane is 2.08 Å from the partner's first layer.", "work_of_separation_J_m2": 3.91, "work_of_parting_one_layer_within_the_wire_J_m2": 3.05, "found_by": "learned potentials' searches over translations and the number of the wire's formula units, with the lowest forms relaxed in r²SCAN. The orientation and termination were chosen, and the interface was kept sharp."}, "in_the_perfect_crystal": [{"form": "on a site of Co, whose atom it has pushed into a hole", "r²SCAN": {"site_without_the_guest": {"neighbours": "8 Si at a mean 2.30 Å", "Voronoi_volume_A3": 10.6}, "guest_to_the_pushed_atom_A": 4.67, "guest_to_neighbours_A": {"Si": [2.11, 2.12, 2.13, 2.13, 2.23, 2.56, 2.57, 2.62]}, "guest_Voronoi_volume_A3": 10.4, "largest_move_of_the_host_but_for_the_pushed_atom_A": 0.26, "guest_Bader_charge_e": -2.26}}, {"form": "interstitial", "r²SCAN": {"nearest_site_of_the_clean_cell_A": 1.33, "guest_to_neighbours_A": {"Si": [1.74, 1.74], "Co": [1.81, 1.82]}, "guest_Voronoi_volume_A3": 10.2, "largest_move_of_the_host_A": 0.41, "guest_Bader_charge_e": -2.05, "above_the_lowest_eV": 0.9}}], "at_the_interface": [{"form": "interstitial, 1.1 Å from the plane, towards the Ta", "such_places_per_nm2": 1.63, "r²SCAN": {"nearest_site_of_the_clean_cell_A": 1.72, "guest_to_neighbours_A": {"Si": [2.01], "Ta": [2.04, 2.07, 2.21, 2.21, 2.22]}, "guest_Voronoi_volume_A3": 9.7, "largest_move_of_the_host_A": 0.37, "guest_Bader_charge_e": -2.21, "segregation_energy_eV": -3.02}}, {"form": "interstitial, 1.2 Å from the plane, towards the Ta", "such_places_per_nm2": 1.63, "r²SCAN": {"nearest_site_of_the_clean_cell_A": 1.62, "guest_to_neighbours_A": {"Ta": [2.02, 2.05, 2.16, 2.17, 2.18]}, "guest_Voronoi_volume_A3": 11.1, "largest_move_of_the_host_A": 0.41, "guest_Bader_charge_e": -1.81, "segregation_energy_eV": -2.74}}, {"form": "interstitial, 1.2 Å from the plane, towards the Ta", "such_places_per_nm2": 1.63, "r²SCAN": {"nearest_site_of_the_clean_cell_A": 1.59, "guest_to_neighbours_A": {"Ta": [2.01, 2.04, 2.16, 2.17, 2.2]}, "guest_Voronoi_volume_A3": 11.1, "largest_move_of_the_host_A": 0.43, "guest_Bader_charge_e": -1.81, "segregation_energy_eV": -2.67}}, {"form": "interstitial, 1.1 Å from the plane, towards the Ta", "such_places_per_nm2": 1.63, "r²SCAN": {"nearest_site_of_the_clean_cell_A": 1.62, "guest_to_neighbours_A": {"Ta": [2.04, 2.04, 2.18, 2.23, 2.23], "Co": [2.49]}, "guest_Voronoi_volume_A3": 10.6, "largest_move_of_the_host_A": 0.45, "guest_Bader_charge_e": -1.79, "segregation_energy_eV": -2.58}}, {"form": "interstitial, 1.2 Å from the plane, towards the Ta", "such_places_per_nm2": 1.63, "r²SCAN": {"nearest_site_of_the_clean_cell_A": 1.63, "guest_to_neighbours_A": {"Ta": [2.03, 2.03, 2.17, 2.19, 2.23], "Co": [2.71]}, "guest_Voronoi_volume_A3": 10.8, "largest_move_of_the_host_A": 0.41, "guest_Bader_charge_e": -1.8, "segregation_energy_eV": -2.54}}, {"form": "interstitial, 1.1 Å from the plane, towards the Ta", "such_places_per_nm2": 1.63, "r²SCAN": {"nearest_site_of_the_clean_cell_A": 1.63, "guest_to_neighbours_A": {"Ta": [2.03, 2.04, 2.22, 2.22, 2.26], "Si": [2.08]}, "guest_Voronoi_volume_A3": 10.1, "largest_move_of_the_host_A": 0.44, "guest_Bader_charge_e": -2.08, "segregation_energy_eV": -2.42}}], "lowest_form": {"segregation_energy_eV": {"r²SCAN": -3.02, "PBEsol": -2.87, "RPBE": -2.96}, "agreement": "The methods agree on the sign. In r²SCAN, PBEsol and RPBE the interface binds the guest. They span 0.15 eV, or 5% of the largest."}, "cohesion": {"method": "The cell is parted between its two materials by 13 Å of vacuum, with a dipole correction, and relaxed. The change in the work of separation is the guest's energy on the faces less that in its lowest form at the interface (Rice and Wang's measure), so a positive one strengthens it and a negative one embrittles it. This is ideal brittle parting, with no plasticity, and it matters only as far as the guest gathers there. r²SCAN relaxed 8 of the potential's forms on the faces. The two materials stay joined at the cell's second interface.", "lab_check": "This sort missed its lab check, of the sign of a guest's effect on adhesion. With the guest in the lowest form that counted on either face, r²SCAN (in some cases r²SCAN+rVV10) had the right sign in 12 of 13 cases where it lowers a measured adhesion, and in 6 of 11 where it raises one (3 of 11 before we found values on oxides' faces unsound, and stopped counting them). With the guest kept on the wire's face those were 9 of 13 and 9 of 11. Most of the measurements are loose, and a bare face can be far more reactive than a real one.", "doubts": ["Some of these results are doubtful; see the notes after them."], "with_the_guest_on_the_face_of_the_wire": {"form": "added, 1.0 Å beneath the outermost plane of the face of CoSi2, on a site of Co, whose atom it has pushed out", "r²SCAN": {"site_without_the_guest": {"neighbours": "7 Si at a mean 2.29 Å"}, "guest_to_the_pushed_atom_A": 4.75, "guest_off_that_site_A": 0.4, "guest_to_neighbours_A": {"Si": [2.02, 2.04, 2.04, 2.05, 2.16]}, "guest_Voronoi_volume_A3": 12.0, "largest_move_of_the_host_but_for_the_pushed_atom_A": 0.41, "guest_Bader_charge_e": -2.53, "change_in_work_function_eV": -0.25, "segregation_energy_eV": -1.3}, "change_in_work_of_separation_eV_per_guest": {"r²SCAN": 1.71, "PBEsol": 1.71, "RPBE": 1.78}, "at_this_coverage": {"r²SCAN": {"J_m2": 0.22, "percent_of_the_clean_work": 5.7}}, "agreement": "The methods agree on the sign. In r²SCAN, PBEsol and RPBE it raises the work of this parting, which isn't the easiest. They span 0.07 eV, or 4% of the largest."}, "with_the_guest_on_the_face_of_the_other_material": {"form": "added, 0.3 Å beyond the outermost plane of the face of Ta", "r²SCAN": {"guest_to_neighbours_A": {"Ta": [2.05, 2.05, 2.22, 2.22, 2.46]}, "largest_move_of_the_host_A": 0.42, "guest_Bader_charge_e": -1.85, "change_in_work_function_eV": -0.02, "segregation_energy_eV": -3.77}, "change_in_work_of_separation_eV_per_guest": {"r²SCAN": -0.75, "PBEsol": -0.45, "RPBE": -0.68}, "at_this_coverage": {"r²SCAN": {"J_m2": -0.1, "percent_of_the_clean_work": -2.5}}, "agreement": "The methods agree on the sign. In r²SCAN, PBEsol and RPBE it lowers the work of separation of the interface. They span 0.30 eV, or 40% of the largest."}, "notes_on_the_results": {"doubts": ["In a form that counts on the faces, the pushed Co atom lies 4.8 Å from the guest. So they're nearly two separate defects, which may gain more by parting further than was allowed.", "The clean CoSi2 parts more easily within itself, so this isn't where the joint would break, and its own atoms may also gain by staying on the other face."]}}, "structure": {"about": "The lowest form at the interface, relaxed in r²SCAN, in Å, from the guest outwards. The interface is normal to z.", "cell": [[-7.517, 6.51, 0.0], [-11.276, -6.51, 0.0], [-0.964, 0.366, 21.66]], "atoms": "C 0.00 0.00 0.00; Si -0.12 -0.13 -2.00; Ta 1.77 0.99 -0.19; Ta -1.79 -1.02 -0.23; Ta -1.15 1.89 -0.02; Ta -0.03 -0.01 2.21; Ta 1.05 -1.95 -0.02; Co -2.15 0.87 -2.46; Co -0.30 -2.38 -2.47; Co 1.55 0.84 -3.05; Ta 2.58 -1.23 2.34; Ta 0.21 2.84 2.35; Ta -0.28 -2.85 2.35; Ta -2.62 1.21 2.37; Si 1.67 2.84 -2.21; Si -0.35 1.99 -3.46; Si 3.34 -0.07 -2.23; Ta 2.82 1.63 2.37; Ta -2.88 -1.64 2.34; Ta 1.63 3.75 0.08; Ta 4.11 -0.49 0.08; Si 1.61 -1.36 -3.56; Ta -1.64 -3.81 0.08; Ta -4.12 0.54 0.09; Si -2.12 3.17 -2.02; Si -2.08 -1.27 -3.58; Si 1.73 -3.45 -2.02; Si -3.98 -0.48 -2.16; Si -2.46 -3.25 -2.18; Co -0.16 4.12 -2.60; Ta -4.22 -2.43 -0.05; Ta 4.22 2.44 -0.03; Ta -0.94 4.81 -0.01; Ta 1.35 0.80 4.65; Ta 3.70 -3.23 -0.02; Ta -1.44 -0.81 4.66; Co 3.54 -2.29 -2.65; Ta 0.87 -4.91 -0.01; Ta 1.14 -2.02 4.65; Ta -2.37 4.04 2.36; Ta -1.21 2.02 4.70; Si 3.58 1.99 -3.54; Si -2.07 0.85 -4.95; Si -0.18 -2.40 -4.98; Si 1.77 0.83 -5.24; Si -3.96 1.97 -3.44; Si -0.20 -4.50 -3.45; Co -4.16 -2.36 -3.22; Ta 5.40 0.40 2.38; Ta 3.05 4.48 2.40; Co 3.47 4.18 -2.44; Ta -3.10 -4.51 2.36; Ta -5.46 -0.41 2.38; Co 5.40 0.87 -2.52; Co -0.19 1.91 -5.72; Ta 3.96 -0.41 4.67; Ta 1.60 3.65 4.70; Ta -1.68 -3.66 4.67; Ta 0.44 5.67 2.38; Ta -4.03 0.40 4.69; Ta -5.21 2.44 2.36; Co 1.70 -1.36 -5.85; Co -1.97 -1.29 -5.84; Co -5.80 0.87 -2.52; Co -2.14 -5.48 -2.61; Si -0.17 4.11 -4.97; Si 1.68 5.26 -3.46; Si 5.45 -1.26 -3.47; Si 3.57 -2.38 -5.00; Si -0.14 -0.23 -6.66; Si 5.54 3.14 -2.06; Ta 4.21 2.44 4.68; Ta -4.29 -2.44 4.66; Ta -0.99 4.85 4.68; Ta -3.78 3.26 4.68; Ta 6.79 1.24 -0.05; Ta -6.79 -1.25 -0.02; Ta -5.66 -3.26 2.35; Si -3.81 -2.46 -5.35; Ta -0.10 0.07 7.05; Si -6.06 -1.21 -3.42; Co 3.64 1.97 -5.81; Co -3.93 1.93 -5.71; Co -0.14 -4.56 -5.72; Si 3.56 4.11 -4.95; Si 1.70 3.03 -6.52; Si -2.05 3.04 -6.49; Si 5.46 0.85 -5.00; Si 3.62 -0.25 -6.60; Ta -0.26 -2.82 7.03; Ta 2.58 -1.22 7.03; Si -3.93 -0.22 -6.53; Ta 2.80 1.56 6.92; Ta 0.26 2.89 7.08; Si 1.72 -3.52 -6.58; Si 7.37 -0.24 -2.05; Si -5.80 0.86 -4.93; Ta -2.84 -1.70 6.92; Ta -2.73 1.17 7.11; Si -1.98 -3.53 -6.62; Si -2.06 -5.62 -4.99; Co 1.72 5.21 -5.72; Co 5.48 -1.31 -5.74; Si -7.81 -0.03 -2.02; Co -5.78 -1.37 -5.64; Si -0.16 1.93 -8.02; Ta -6.62 1.62 4.68; Si 7.25 1.91 -3.61; Ta 6.79 1.22 4.67; Ta -6.85 -1.22 4.72; Ta -8.03 0.80 2.39; Si 1.73 -1.34 -8.15; Ta -2.36 4.00 7.08; Si -2.00 -1.36 -8.12; Ta 5.37 0.44 7.03; Ta 2.90 4.42 7.11; Ta -3.06 -4.48 7.03; Ta -5.37 -0.37 7.08; Co -0.15 -0.20 -9.01; Ta 0.39 5.75 6.94; Ta -5.25 2.50 6.94; Si 3.63 1.90 -8.10; Si 5.49 3.00 -6.66; Si -3.94 1.95 -8.02; Si 0.93 -1.18 9.04; Si -0.13 -4.55 -8.05; Ta 9.34 -0.03 0.00; Si -1.15 2.15 9.04; Co 1.69 2.97 -8.81; Co -2.01 3.06 -8.77; Co 0.94 1.13 9.45; Si -2.13 0.88 -9.31; Co 7.35 1.89 -5.89; Co 3.62 -0.26 -8.92; Ta -5.74 -3.19 7.05; Co -3.96 -0.29 -8.81; Si -2.90 -0.75 9.19; Si 1.70 5.21 -8.02; Co 1.73 -3.51 -8.91; Co -2.00 -3.52 -8.93; Si 5.50 -1.29 -8.06; Co -1.07 -2.09 9.56; Si 7.35 -0.27 -6.59; Si 1.79 0.83 -9.69; Si 2.74 2.51 9.19; Si -5.79 -1.33 -7.98; Si -0.12 -2.44 -9.71; Si -7.66 -0.23 -6.47; Si -1.08 -4.26 9.06; Si 4.56 -1.01 9.06; Co 2.78 -2.24 9.64; Si -4.45 2.03 9.22; Si -0.81 0.01 10.43; Si -0.11 4.09 -9.64; Ta -9.42 0.00 4.70; Co -0.95 4.42 9.51; Si 3.65 -2.45 -9.65; Co -2.72 1.14 10.23; Co 4.57 1.17 9.56; Si 1.19 5.29 9.22; Ta -8.00 0.74 7.08; Si -3.85 -2.43 -9.69; Co -4.69 -2.13 9.45; Si 3.52 4.14 -9.30; Si 2.73 0.05 10.46; Co 5.48 3.05 -9.01; Si 0.85 -3.23 10.48; Si 0.83 3.29 10.58; Si 7.37 1.91 -8.17; Si 5.51 0.82 -9.70; Si -5.75 0.83 -9.64; Si -2.91 -3.21 10.46; Si -6.78 -1.10 9.04; Si 6.56 2.07 9.04; Si -1.98 -5.71 -9.65; Co -2.85 -5.49 9.64; Si -2.84 3.39 10.62; Co 2.92 4.40 10.23; Co 7.37 -0.26 -8.92; Co -7.63 -0.20 -8.76; Si -4.81 0.03 10.58; Co -6.58 1.17 9.51; Si 4.82 3.26 10.43; Si 6.49 0.03 10.48; Si -8.48 0.13 10.62"}, "notes_on_the_results": {"doubts": ["In a form that counts in the perfect crystal, the pushed Co atom lies 4.7 Å from the guest. So they're nearly two separate defects, which in our tests of CoSi2 gained nothing by parting further."]}, "run_times": ["relaxations with the learned potential PET-MAD, which propose the guest's sites, 4 runs (96 to 184 atoms): 152 to 469 s each on 16 vCPUs (AMD EPYC, Intel Xeon).", "r²SCAN relaxation, 6 runs (96 to 97 atoms): 70 to 132 s each on 8 vCPUs (AMD EPYC).", "r²SCAN single point, with a search for lower electronic states, in the DFT code, 3 runs (96 to 97 atoms): 339 to 477 s each on 8 vCPUs (AMD EPYC).", "PBEsol stresses of the perfect crystal, for its lattice, in the DFT code (3 atoms): 6 s on 16 vCPUs (AMD EPYC).", "PBEsol single point, with a search for lower electronic states, in the DFT code, 2 runs (96 to 97 atoms): 151 to 176 s each on 8 vCPUs (AMD EPYC).", "RPBE stresses of the perfect crystal, for its lattice, in the DFT code (3 atoms): 6 s on 16 vCPUs (AMD EPYC).", "RPBE single point, with a search for lower electronic states, in the DFT code, 2 runs (96 to 97 atoms): 135 to 163 s each on 8 vCPUs (AMD EPYC).", "r²SCAN relaxation, 16 runs (184 to 185 atoms): 338 to 2,162 s each on 16 vCPUs (AMD EPYC, Intel Xeon).", "r²SCAN single point, with a search for lower electronic states, in the DFT code (184 atoms): 2,304 s on 16 vCPUs (AMD EPYC).", "r²SCAN single point, with a search for lower electronic states, in the DFT code, 7 runs (184 to 185 atoms): 60 to 106 s each on one H200.", "PBEsol single point, with a search for lower electronic states, in the DFT code (185 atoms): 754 s on 16 vCPUs (AMD EPYC).", "PBEsol single point, with a search for lower electronic states, in the DFT code, 2 runs (184 atoms): 32 to 48 s each on one H200.", "RPBE single point, with a search for lower electronic states, in the DFT code (185 atoms): 583 s on 16 vCPUs (AMD EPYC).", "RPBE single point, with a search for lower electronic states, in the DFT code, 2 runs (184 atoms): 38 to 48 s each on one H200.", "r²SCAN relaxation, 3 runs (184 to 185 atoms): 20 to 28 s each on one H200.", "r²SCAN relaxation, 6 runs (184 to 185 atoms): 22 to 29 s each on one H100.", "r²SCAN single point, with a search for lower electronic states, in the DFT code, 2 runs (185 atoms): 115 to 143 s each on one H100.", "PBEsol single point, with a search for lower electronic states, in the DFT code, 2 runs (185 atoms): 41 to 44 s each on one H100.", "RPBE single point, with a search for lower electronic states, in the DFT code, 2 runs (185 atoms): 47 to 56 s each on one H100."]}